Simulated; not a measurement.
{"formula": "KB3SeO7", "space_group": "P2_1/c", "property": "band gap", "method": {"name": "HSE06, without phonons or spin–orbit coupling, but for the values that name the coupling", "program": "dft"}, "notes": ["Coordinates of k are in the reciprocal axes of the conventional cell."], "structure": {"cell": {"a": 4.6, "b": 17.814, "c": 8.664, "beta": 96.47}, "sites": [["K", "4e", 0.1643, 0.1045, 0.423], ["B", "4e", 0.0291, 0.6886, 0.5176], ["B", "4e", 0.028, 0.7374, 0.7747], ["B", "4e", 0.2004, 0.6084, 0.7416], ["Se", "4e", 0.31, 0.0196, 0.8082], ["O", "4e", 0.0149, 0.1995, 0.1402], ["O", "4e", 0.0372, 0.246, 0.8847], ["O", "4e", 0.0378, 0.5408, 0.787], ["O", "4e", 0.1305, 0.622, 0.575], ["O", "4e", 0.1352, 0.6725, 0.8371], ["O", "4e", 0.3771, 0.5556, 0.2112], ["O", "4e", 0.4853, 0.0929, 0.7168]], "relaxed_in": "r²SCAN", "starting_structure": "a calculated one from the Materials Project"}, "values": {"band_gap_eV": 6.03, "gap_type": "direct", "valence_top_at": "zone-boundary point k = (0.5, 0, −0.5)", "conduction_bottom_at": "zone-boundary point k = (0.5, 0, −0.5)", "least_direct_gap_eV": 6.03, "band_gap_with_spin_orbit_eV": 6.02}, "ground_state": {"method": "r²SCAN", "program": "dft", "energy_above_hull_meV_per_atom": 0, "band_gap_eV": 4.98, "magnetic_order": "none"}, "notes_on_the_results": {"notes": ["The valence bands are as high at a point near k = (0.43, 0, −0.34), to within 0.01 eV.", "The gap with spin–orbit coupling is HSE06's, less the 0.01 eV that the coupling takes from the gap in r²SCAN on this structure."], "on_the_method": {"known_error": "In our tests on 19 crystals other than halides to which it gave over 6 eV, HSE06 missed the measured gap, mostly an edge of absorption, by 0.65 eV on average, and was usually too narrow."}}, "run_times": {"this_property": ["HSE06 single point with band energies (48 atoms, 8 k-points, bands at 5 k-points): 28 s on 32 vCPUs (AMD EPYC).", "r²SCAN+SOC single point with band energies (48 atoms, 18 k-points, with a search for the band edges over many further k-points): 44 s on 16 vCPUs (AMD EPYC).", "Together these used 27 vCPU-minutes.", "Of these, the runs added for a study of the band edges with spin–orbit coupling (methods run: r²SCAN+SOC) used 12 vCPU-minutes.", "A calculation may also rest on runs that weren't added for it."]}}